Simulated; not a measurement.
{"formula": "MnPtCuGa", "space_group": "F-43m", "property": "relaxed structure and formation energy", "method": {"name": "r²SCAN", "program": "our DFT code", "known_error": "On magnetic metals in our tests, it missed measured formation enthalpies by 0.08 eV per atom and volumes by 2% on average. Its competing phases and elements may have used any of our builds. Put on one zero, their energies agreed within 0.13 meV per atom in nine of ten, but about one magnetic run in fifty ended in another state."}, "notes": ["A learned potential took the relaxation's first steps, and DFT finished it. No distortion of lower symmetry was looked for, except any that an order of spins or orbitals brings, so the crystal may be unstable against one.", "The values with spin–orbit coupling rest on a further run, with no atom moved and the spins started along c. All the others leave it out. In our tests on six compounds, our DFT code and VASP differed by 0.01 eV per atom on average in the coupling's effect on the formation energy.", "The hull is built from a list of measured and predicted phases of these elements, in the same method. Most of those were relaxed by a learned potential and then loosely by DFT, which in a few left the potential's cell as it was.", "In our tests the cohesive energies of 22 transition metals missed by 0.4 eV per atom on average, and a compound carries its elements' errors in proportion.", "The states at the Fermi level are averaged over about 0.1 eV.", "Our list of phases has no other structure of this formula, so none was compared.", "r²SCAN can give a metal moments that are too large, or that the real one lacks, and can choose the wrong order."], "structure": {"cell": {"a": 6.071}, "sites": [["Mn", "4a", 0, 0, 0], ["Pt", "4c", 0.25, 0.25, 0.25], ["Cu", "4d", 0.75, 0.75, 0.75], ["Ga", "4b", 0.5, 0.5, 0.5]], "relaxed_in": "r²SCAN", "before_relaxation": {"source": "a calculated one from the Open Quantum Materials Database", "space_group": "F-43m", "cell": {"a": 6.109}, "sites": [["Mn", "4a", 0, 0, 0], ["Pt", "4c", 0.25, 0.25, 0.25], ["Cu", "4d", 0.75, 0.75, 0.75], ["Ga", "4b", 0.5, 0.5, 0.5]]}}, "values": {"formation_energy_eV_per_atom": -0.438, "energy_above_hull_meV_per_atom": 54, "cohesive_energy_eV_per_atom": 4.35, "band_gap_eV": 0.0, "states_at_fermi_level_per_eV_per_atom": 0.36, "unenhanced_sommerfeld_coefficient_mJ_per_K2_per_mol_of_atoms": 0.86, "density_g_per_cm3": 11.38, "volume_Å3_per_atom": 13.98, "magnetic_order": "ferromagnetic", "kind_of_order_is_decided_in_this_method": true, "net_moment_μB_per_formula_unit": 4.06, "formation_energy_with_spin_orbit_eV_per_atom": -0.426, "band_gap_with_spin_orbit_eV": 0.0, "states_at_fermi_level_with_spin_orbit_per_eV_per_atom": 0.36, "dimensions_of_bonding": 3, "is_polar": false, "nearest_neighbours_Å": {"Mn–Cu": 2.63, "Mn–Pt": 2.63, "Pt–Ga": 2.63}, "neighbours": {"Mn": "4 Pt at 2.63 Å, 4 Cu at 2.63 Å and 6 Ga at 3.04 Å", "Pt": "4 Ga at 2.63 Å, 4 Mn at 2.63 Å and 6 Cu at 3.04 Å", "Cu": "4 Mn at 2.63 Å, 4 Ga at 2.63 Å and 6 Pt at 3.04 Å", "Ga": "4 Pt at 2.63 Å, 4 Cu at 2.63 Å and 6 Mn at 3.04 Å"}, "lowest_mixture_of_other_formulas": [{"formula": "MnPtGa", "space_group": "P6_3/mmc", "share_of_atoms": 0.75, "formation_energy_eV_per_atom": -0.656, "structure_is_from": "the Materials Project"}, {"formula": "Cu", "share_of_atoms": 0.25}], "energy_above_that_mixture_meV_per_atom": 54}, "notes_on_the_results": {"notes": ["The formation energy is relative to antiferromagnetic δ-Mn (lower in r²SCAN than its usual form), fcc Pt, fcc Cu and α-Ga."]}, "run_times": {"relaxation_and_ground_state": ["The learned potential PET-OMat, first guess at the structure, which DFT may not use (4 atoms): 12 s on 4 vCPUs (AMD EPYC).", "Our DFT code, r²SCAN single point, 5 runs (spin-polarised): from 7 s (4 atoms, 6×6×6 k-mesh) to 25 s (8 atoms, 512 k-points, light settings) on 4 vCPUs (AMD EPYC), summing to 73 s.", "Our DFT code, r²SCAN single point, 3 runs (spin-polarised): from 11 s (8 atoms, 864 k-points) to 16 s (16 atoms, 256 k-points, light settings) on 16 vCPUs (AMD EPYC), summing to 42 s.", "Our DFT code, r²SCAN relaxation (4 atoms, 9×9×9 k-mesh, spin-polarised, 5 steps): 15 s on 4 vCPUs (AMD EPYC).", "Our DFT code, r²SCAN relaxation, 2 runs (spin-polarised): 10 s (4 atoms, 16×16×16 k-mesh, 4 steps) and 12 s (8 atoms, 392 k-points, 5 steps) on 16 vCPUs (AMD EPYC).", "Our DFT code, r²SCAN single point with band energies (4 atoms, 16×16×16 k-mesh, bands at 132 k-points, spin-polarised): 26 s on 4 vCPUs (AMD EPYC).", "Our DFT code, r²SCAN single point with density of states (4 atoms, 14×14×14 k-mesh, spin-polarised): 21 s on 4 vCPUs (AMD EPYC).", "Our DFT code, r²SCAN+SOC single point with density of states (4 atoms, 14×14×14 k-mesh): 37 s on 16 vCPUs (AMD EPYC).", "Together these used 37 vCPU-minutes."]}}